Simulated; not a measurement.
{"formula": "Na2CuMgCl5", "space_group": "Cmc2_1", "property": "effective masses", "method": {"name": "r²SCAN without spin–orbit coupling or phonons, as the bare bands' conductivity masses, averaged over each edge's carriers at 300 K", "program": "The DFT code and BoltzTraP2 26.3.1", "known_error": "We have no test on bands as narrow as its holes', whose masses depend strongly on the functional, and whose real carriers often hop as small polarons, while in our tests the electrons' masses of 12 semiconductors were 8% off HSE06's."}, "notes": ["A carrier's mass is the harmonic mean over directions.", "The distance to the next band is the least at one k-point, among the states within 0.1 eV of the edge.", "Values are capped at 50 mₑ. A heavier mass is only rough, and the interpolation's noise can make it far too light.", "Coordinates of k are in the reciprocal axes of the conventional cell.", "The remaining notes are on the crystal's structure and ground state.", "r²SCAN binds monovalent Cu in halides too weakly against divalent Cu and the metal, by 0.3 to 0.5 eV for each Cu atom in our tests against measurement. So it makes the real CuCl, CuBr and CuI unstable, and halides with less Cu too stable.", "r²SCAN puts Cu's and Ag's filled d levels too high, so such a compound's gap is typically 1 to 2 eV too narrow, and can close."], "caution": "Some of these results are doubtful; see the notes after them.", "structure": {"cell": {"a": 3.748, "b": 16.403, "c": 12.587}, "sites": [["Na", "4a", 0, 0.0885, 0], ["Na", "4a", 0, 0.1259, 0.3345], ["Cu", "4a", 0, 0.4434, 0.2277], ["Mg", "4a", 0, 0.2174, 0.629], ["Cl", "4a", 0, 0.0642, 0.6212], ["Cl", "4a", 0, 0.2758, 0.9929], ["Cl", "4a", 0, 0.2923, 0.2644], ["Cl", "4a", 0, 0.3661, 0.6524], ["Cl", "4a", 0, 0.4976, 0.8866]], "relaxed_in": "r²SCAN", "starting_structure": "a calculated one from the Alexandria database"}, "values": {"electron_mass_mₑ": 0.39, "electron_masses_by_direction_mₑ": {"along a": 0.38, "along c": 0.39, "along b": 0.41}, "electron_density_of_states_mass_mₑ": 0.39, "effective_density_of_conduction_states_at_300_K_per_cm3": 6.1e+18, "conduction_bottom_at": "Γ", "distance_to_the_next_conduction_band_eV": 1.11, "hole_mass_mₑ": 6.6, "hole_masses_by_direction_mₑ": {"along a": 3.3, "along c": 6.9, "along b": "over 50"}, "hole_density_of_states_mass_mₑ": 7.7, "effective_density_of_valence_states_at_300_K_per_cm3": 5.4e+20, "valence_top_at": "Γ", "distance_to_the_next_valence_band_eV": 0.0}, "ground_state": {"method": "r²SCAN", "program": "dft", "energy_above_hull_meV_per_atom": 38, "magnetic_order": "none"}, "notes_on_the_results": {"notes": ["Holes, whose edge lies at Γ: 3.27 mₑ along a, 6.87 along c and 1500 along b, with a harmonic mean of 6.63. Their density-of-states mass, with all bands and valleys, is 7.71 mₑ. At the edge's own wavevector, the next band lies 0.08 eV lower. Among the states within 0.1 eV of the edge, that vertical distance falls to zero.", "With spin–orbit coupling the valence top is at a point near k = (0.06, 1, 0), so the holes' masses may differ from these."]}, "run_times": {"this_property": ["r²SCAN single point with band energies, 5 runs (18 atoms, 24 k-points): from 14 s (bands at 44 k-points) to 50 s (bands at 320 k-points) on 16 vCPUs (Intel Xeon), summing to 2.6 min.", "r²SCAN single point with band energies (18 atoms, 24 k-points, bands at 4 k-points): 13 s on 4 vCPUs (Intel Xeon).", "BoltzTraP2, band interpolation and Boltzmann transport (18 atoms, 5 bands, 200 irreducible k-points): 8 s on 4 vCPUs (Intel Xeon).", "Together these used 43 vCPU-minutes."]}}